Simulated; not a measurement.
{"formula": "LaMg2Zn2Ga2", "space_group": "R-3m", "property": "orbital make-up of the electronic states", "method": {"name": "r²SCAN, with Löwdin's projections of the states", "program": "our DFT code", "known_error": "In our tests on 61 crystals, our DFT code and VASP agreed within 0.05 eV on a centre and 1 point on a share nine times in ten, but another choice of orbitals often changes a share by 10 to 60% of itself, and typically moves a centre by 0.1 eV, or by 0.3 for an early metal's d and 0.7 for a metal's p."}, "notes": ["Our DFT code projects the states on free atoms' orbitals, made orthogonal by Löwdin's method, and our own script averages over energy, so counts and shares are approximate.", "A shell's centre is the mean energy of the middle 80% of its filled states, over all its element's atoms, and its marks are the means around their 10% and 90% points. Its count includes its share of the bonds, so a formally empty shell has one too.", "In our tests against measurement (in arXiv:1505.05245 and arXiv:2007.11150), r²SCAN put the d states of Zn and Cd 1.6 to 3.2 eV too high.", "Energies are from the Fermi level, and states are counted down to −12 eV, or −17 for La 5d, Zn 3d, Ga 4s and Ga 4p. A shell may have gaps between its marks, so its centre is a mean and needn't be a level. Weight in a distant band can pull a mark far out, and the centre too.", "Densities of states are of both spins, and are converged to about 5%, except beside narrow peaks and in dips. Those at the Fermi level are averaged over about 0.1 eV, so beside a steep edge they take in its tail.", "The rest of the states lies in shells that aren't named, such as most elements' outer s, or in no orbital, as between the atoms. Most metals' empty p shells aren't projected on, so their neighbours' counts and shares take in part of that weight.", "The d shell of La is wide enough to take in part of the neighbours' states, so its weight in the filled states and at the Fermi level can be too high.", "The f shell of La is empty in the free atom, so its count is mixed in from other states, and its weight in the filled states and at the Fermi level depends much on the projection."], "structure": {"cell": {"a": 4.391, "c": 25.745}, "sites": [["La", "3a", 0, 0, 0], ["Mg", "6c", 0, 0, 0.1358], ["Zn", "6c", 0, 0, 0.4153], ["Ga", "6c", 0, 0, 0.2515]], "relaxed_in": "r²SCAN", "starting_structure": "a calculated one from the Alexandria database"}, "values": {"filled_shells": {"La 5d": {"electrons_per_atom": 2.4, "centre_eV": -2.04, "lower_mark_eV": -6.5, "upper_mark_eV": -0.3}, "La 4f": {"electrons_per_atom": 0.1, "centre_eV": -1.49, "lower_mark_eV": -4.9, "upper_mark_eV": -0.2}, "Zn 3d": {"electrons_per_atom": 9.9, "centre_eV": -7.61, "lower_mark_eV": -7.9, "upper_mark_eV": -7.3}, "Ga 4s": {"electrons_per_atom": 1.4, "centre_eV": -6.71, "lower_mark_eV": -8.6, "upper_mark_eV": -3.0}, "Ga 4p": {"electrons_per_atom": 3.4, "centre_eV": -2.4, "lower_mark_eV": -5.6, "upper_mark_eV": -0.7}}, "states_at_the_fermi_level_per_eV_per_atom": 0.22, "mean_states_per_eV_per_atom_in_ranges_from_the_fermi_level": {"−1.5 to 0 eV": 0.44, "−0.3 to 0 eV": 0.26, "0 to 0.3 eV": 0.22, "0 to 1.5 eV": 0.35}, "shares_at_the_fermi_level_percent": {"La 5d": 45, "Ga 4p": 24, "La 4f": 4, "Zn 3d": 1, "Ga 4s": 1, "the rest": 25}, "states_at_the_fermi_level_per_eV_per_atom_of_its_element": {"La 5d": 0.7, "La 4f": 0.061, "Zn 3d": 0.007, "Ga 4s": 0.006, "Ga 4p": 0.19}}, "ground_state": {"method": "r²SCAN", "program": "our DFT code", "energy_above_hull_meV_per_atom": 21, "magnetic_order": "none"}, "notes_on_the_results": {"notes": ["Within 1.5 eV of the Fermi level the density of states, per eV and atom and averaged over about 0.1 eV, is highest (0.69) at −1.05 eV. It stays above half of that from −1.98 to −0.38 eV, which reaches beyond those 1.5 eV. Within 1.5 eV of the Fermi level it is lowest (0.16) at +0.50 eV."]}, "run_times": {"this_property": ["Our DFT code, r²SCAN single point with density of states (7 atoms, 10×10×10 k-mesh, 18×18×18 k-mesh for the density of states): 26 s on 16 vCPUs (AMD EPYC)."]}}